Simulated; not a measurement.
{"formula": "Mn2UPuO8", "space_group": "Cmmm", "property": "magnetic ground state among collinear orders", "method": {"name": "r²SCAN+U (U = 1.7 eV on Mn, 1 eV on uranium and 1 eV on Pu)", "program": "dft", "known_error": "On oxides and halides with a U in our tests, it told rightly whether a magnet has a net moment or is an antiferromagnet in 158 of 184, missed measured ordered moments by 0.3 μB on average, and gave an order to 10 of 11 that really have none."}, "notes": ["The moments are spins alone, and a site's is that within a sphere whose radius is about 0.4 of its atom's shortest bond.", "A label such as O2 counts that element's sites, in the structure's order.", "The values with spin–orbit coupling rest on a further run, with no atom moved and the spins started along c. All the others leave it out. A small change in an actinide's spin doesn't show that the coupling matters little.", "The polarisation is averaged over about 0.1 eV.", "The moments on plutonium are the spins alone, without the orbital moment, which opposes the spin and is usually as large or larger. The real moments on plutonium, and their order, may be quite different, or they may vanish."], "caution": "Some of these results are doubtful; see the notes after them.", "values": {"magnetic_order": "ferromagnetic", "kind_of_order_is_decided_in_this_method": false, "net_moment_μB_per_formula_unit": 12.0, "magnetisation_T": 0.92, "site_moments_μB": {"Mn": 3.7, "U": 0.2, "Pu": 2.93, "O2": -0.18, "O3": -0.05}, "spin_polarisation_at_fermi_level_percent": 100, "whole_band_gap_of_the_insulating_spin_eV": 2.65, "with_spin_orbit": {"sizes_of_spin_moments_μB": {"Mn": 3.71, "U": 0.19, "Pu": 2.74, "O": {"from": 0.01, "to": 0.15}}, "net_spin_moment_μB_per_formula_unit": 11.85}, "without_it_on_the_same_k_points": {"sizes_of_spin_moments_μB": {"Mn": 3.7, "U": 0.2, "Pu": 2.93, "O": {"from": 0.01, "to": 0.18}}, "net_spin_moment_μB_per_formula_unit": 12.0}, "list_of_orders": [{"order": "parallel spins", "energy_meV_per_magnetic_atom": 0}, {"order": "spins opposed in none of the Mn–Mn pairs at 3.51 Å, half of the Mn–Pu pairs at 3.71 Å and none at 3.74 Å", "energy_meV_per_magnetic_atom": 21}, {"order": "spins opposed in half of the Mn–Mn pairs at 3.51 Å, none of the Mn–Pu pairs at 3.71 Å and none at 3.74 Å", "energy_meV_per_magnetic_atom": 24}, {"order": "spins opposed in all of the Mn–Mn pairs at 3.51 Å, half of the Mn–Pu pairs at 3.71 Å and half at 3.74 Å", "energy_meV_per_magnetic_atom": 95}, {"order": "Mn opposed to Pu (spins opposed in none of the Mn–Mn pairs at 3.51 Å, all of the Mn–Pu pairs at 3.71 Å and all at 3.74 Å)", "energy_meV_per_magnetic_atom": 96}]}, "structure": {"cell": {"a": 6.61, "b": 6.533, "c": 7.026}, "sites": [["Mn", "4k", 0, 0, 0.2497], ["U", "2b", 0.5, 0, 0], ["Pu", "2c", 0.5, 0, 0.5], ["O", "4g", 0.2002, 0, 0], ["O", "4h", 0.1986, 0, 0.5], ["O", "8n", 0, 0.2976, 0.2404]], "relaxed_in": "r²SCAN+U (U = 1.7 eV on Mn, 1 eV on uranium and 1 eV on Pu)", "starting_structure": "a calculated one from the Alexandria database"}, "ground_state": {"method": "r²SCAN+U", "program": "dft", "energy_above_hull_meV_per_atom": 105}, "notes_on_the_results": {"notes": ["By their coarse meshes of k-points, the list's energies can be several meV off.", "This is the lowest state found from 18 collinear starts. The list's distances and energies, per Mn or Pu atom, are from rougher runs with fewer k-points, on the structure relaxed from parallel spins. With the two compared states relaxed and with the full k-points, the best other state of short period (spins opposed in half of the Mn–Mn pairs at 3.51 Å, none of Mn–Pu at 3.71 Å and none at 3.74 Å) lies 23 meV per Mn or Pu atom higher. An order that turns over less often, as with two layers up and two down, or unevenly, as with one spin in four, lies closer to parallel spins, at +21 meV per Mn or Pu atom in the rougher runs, but isn't counted as the best other state. The list leaves out further states, from +32 up.", "An order of the f orbitals strains the crystal by up to 0.4% and shifts atoms by up to 0.01 Å, which is averaged out in the structure that is given.", "The electrons with a U may settle in several states, and this is the lowest that a search found in this cell. The orbitals with a U have less symmetry than the starting structure, and the atoms were free to follow.", "It is a half-metal, with its gap in the minority spin.", "The crystal comes out as a metal with its U, which suits insulators: a U favours moments, and an order of charges or orbitals that would open a gap can be missed."]}}